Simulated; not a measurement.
{"formula": "K2PdRh2O6", "space_group": "C2/m", "property": "refractive index and optical absorption", "method": {"name": "r²SCAN by independent particles, moved to HSE06's gap, without excitons, local fields, phonons or spin–orbit coupling", "program": "dft", "known_error": "In our tests on 54 crystals with direct gaps over 1.2 eV, it missed the refractive index measured below the gap by 3% on average, while Abbe numbers were about a quarter too high, and absorption near the edge was often only half the measured."}, "notes": ["The onsets share the error of HSE06's gap. In our tests on 13 compounds of Ru, Rh or Os without moments, to which it gave under 2.3 eV, HSE06's gap was always wider than the measured one, by 0.35 eV on average.", "Coordinates of k are in the reciprocal axes of the conventional cell."], "caution": "The crystal's structure or ground state is in some doubt; see the notes after the results.", "structure": {"cell": {"a": 5.376, "b": 9.322, "c": 6.233, "beta": 107.04}, "sites": [["K", "4g", 0, 0.1681, 0], ["Pd", "2c", 0, 0, 0.5], ["Rh", "4h", 0, 0.3337, 0.5], ["O", "4i", 0.2753, 0, 0.3324], ["O", "8j", 0.2226, 0.166, 0.6667]], "relaxed_in": "r²SCAN", "starting_structure": "a guess, made by putting other elements into another crystal's structure, and relaxing or resizing it with learned potentials"}, "values": {"refractive_index_at_long_wavelengths": 2.45, "electronic_permittivity": 6.01, "refractive_index_at_589_nm": 2.83, "refractive_index_at_589_nm_by_polarisation": {"perpendicular to the ab plane": 2.19, "along b": 3.1, "along a": 3.11}, "birefringence_at_long_wavelengths": 0.574, "birefringence_at_589_nm": 0.916, "abbe_number": null, "onset_of_direct_absorption_at_1_per_μm_eV": 2.46, "onset_above_band_gap_eV": 0.16, "onset_of_direct_absorption_at_10_per_μm_eV": 2.47, "direct_absorption_at_589_nm_per_μm": 0, "efficiency_of_an_ideal_solar_cell_0.5_μm_thick_by_direct_absorption_percent": 12.2}, "ground_state": {"method": "r²SCAN", "program": "dft", "energy_above_hull_meV_per_atom": 0, "magnetic_order": "none"}, "notes_on_the_results": {"notes": ["Every transition is moved up by 1.23 eV, which makes the least direct gap 2.46 eV, as in HSE06. The band gap in HSE06 is 2.30 eV, and without phonons nothing is absorbed between the two.", "The transition across r²SCAN's least direct gap, at a point near k = (0.24, 0, 0.34), is forbidden or nearly so: its Kane energy 2|p|²/m is under 0.01 eV. No transition at that point up to 3.0 eV higher has a mean Kane energy of 1 eV. But absorption is strong just above that gap, so the transition across the least direct gap doesn't describe the edge.", "Up to 9 eV, the mean ε₂, smoothed by 0.1 eV, has 6 peaks, of which the lowest in energy and the most prominent are 8.7 at 2.8 eV, 6.9 at 5.0 eV, 7.9 at 6.1 eV and 5.4 at 8.1 eV.", "The mean index rises by 0.4714 from 656 to 486 nm, for an Abbe number of 3.9, which doesn't count, since the crystal absorbs at or near those wavelengths.", "Sunlight (AM1.5G) offers 9.0 mA/cm² above the band gap of 2.30 eV, of which a film 500 nm thick on a mirror, with no reflection at its front, absorbs 6.7 by direct transitions. With only the radiative loss of a perfect absorber with that gap, a film's efficiency would be 12.2%.", "The remaining notes are on the crystal's structure and ground state.", "In our tests on compounds of Rh, Ir, Pd, Pt or Au with oxygen or a halogen, so narrow a gap in r²SCAN was typically 45 to 65% narrower than HSE06's, which may itself be too wide."]}, "run_times": {"this_property": ["HSE06 single point with band energies (11 atoms, 100 k-points, bands at 11 k-points): 37 s on 16 vCPUs (AMD EPYC).", "r²SCAN single point with independent-particle optics (11 atoms, 108 k-points, 101 bands, k·p interpolation between the k-points): 82 s on 4 vCPUs (Intel Xeon).", "r²SCAN single point with independent-particle optics (11 atoms, 108 k-points, 1 k-point for the optics, 30 empty bands): 23 s on 4 vCPUs (Intel Xeon).", "Together these used 17 vCPU-minutes."]}}